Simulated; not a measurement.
{"formula": "B6O", "space_group": "R-3m", "property": "the elastic constants, and the bulk, shear and Young's moduli, in HSE06", "method": {"name": "small strains in HSE06, starting from the crystal as relaxed in HSE06", "program": "dft", "run_in": "HSE06", "as_run": ["The DFT code strained the relaxed crystal in HSE06. Its stresses are corrected for a coarse k-mesh by runs of r²SCAN."], "in_general": "The crystal is relaxed in HSE06, with D3 dispersion if its ground state is in HSE06+D3 or has layers, chains or molecules, and strained slightly along each independent direction, in its magnetic order. Each cell's atoms are relaxed on a coarse k-mesh, and r²SCAN's change of stress on a fine one corrects for that, except in magnetic, correlated or nearly gapless insulators. The moduli are Hill's means at 0 K. The DFT code relaxes the crystal and each strained cell's atoms, and gives the stresses. Our own scripts combine them and fit the constants."}, "notes": ["The DFT code strained the relaxed crystal in HSE06. Its stresses are corrected for a coarse k-mesh by runs of r²SCAN."], "values": {"bulk_modulus_in_HSE06_in_GPa": 241, "shear_modulus_in_HSE06_in_GPa": 222, "Young's_modulus_in_HSE06_in_GPa": 510}, "structure": {"cell": {"a": 5.358, "c": 12.263}, "sites": [["B", "18h", 0.1104, 0.8896, 0.3876], ["B", "18h", 0.1578, 0.8422, 0.1405], ["O", "6c", 0, 0, 0.1223]], "relaxed_in": "HSE06", "starting_structure": "a measured one from the Crystallography Open Database"}, "notes_on_the_results": {"notes": ["Elastic constants in GPa (atoms relaxed under strains of about 1%, x along a and y in the plane of a and b): C₁₁ = 626, C₁₂ = 132, C₁₃ = 50.1, C₃₃ = 488, C₄₄ = 190, C₁₄ = 24.5.", "A polycrystal, by Hill's mean: bulk modulus 241 GPa, shear modulus 222 GPa, Young's modulus 510 GPa, Poisson's ratio 0.15.", "Held at the hybrid's lattice and not its own, and with its atoms relaxed, r²SCAN gives a bulk modulus of 243 GPa and a shear modulus of 221 GPa."]}, "run_times": {"this_calculation": ["r²SCAN relaxation in a fixed cell for the elastic constants (14 atoms, 6×6×6 k-mesh, 4 steps): 10 s on 4 vCPUs (AMD EPYC).", "r²SCAN relaxation in a fixed cell for the elastic constants, 4 runs (14 atoms, 6×6×6 k-mesh, 4 steps): 5 to 10 s each on 16 vCPUs, summing to 27 s.", "HSE06 relaxation in a fixed cell for the elastic constants, 4 runs (14 atoms, 4×4×4 k-mesh): from 6 s to 9 s (both of those: 2 steps) on 16 vCPUs (AMD EPYC), summing to 30 s.", "r²SCAN single point for the elastic constants, 8 runs (14 atoms): from 3 s (4×4×4 k-mesh) to 6 s (6×6×6 k-mesh) on 4 vCPUs (AMD EPYC), summing to 38 s.", "Together these used 18 vCPU-minutes."]}}